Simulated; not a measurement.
{"material": "A free film of cubic (fluorite, Fm-3m) CeO2 with (100) faces, 6 layers of cations thick, at -2% biaxial strain, bare", "series": ["A free film of cubic (fluorite, Fm-3m) CeO2 with (100) faces, 6 layers of cations thick, bare. What changes is the strain."], "method": "Plane-wave PAW DFT in VASP 6.6.1, with static nuclei and a 600 eV cutoff, on a neutral periodic film of Ce12O24 with 14 Å of vacuum and a dipole correction. It was cut from the crystal's r²SCAN+rVV10 structure (indexed on a cell of 5.427, 5.427 and 5.427 Å at 90.0°, 90.0° and 90.0°), with a face of 5.318 × 5.318 Å at 90.0°. Energies are on a 2×2 k-mesh that is shifted off Γ. Levels are on a 2×2 one with Γ, which can miss a band's edge, and so are HSE06's energies, as differences from r²SCAN+rVV10's. One-shot HSE06 is HSE06's energy and levels on r²SCAN+rVV10's orbitals, without self-consistency. There is no vibrational energy, substrate or electrode. The learned potential PET-MAD, with an electrostatic term of ours, relaxed 183 arrangements of a face on 1 cut between the layers of cations, with the inside held, and then 29 whole films. It also relaxed 3 starts made from the forms that like films take at another thickness or strain, in a smaller cell or in a like compound. With steps from PET-MAD, r²SCAN+rVV10 relaxed 3 structures, and this is the lowest that keeps the phase. The others ended +0.04 and +0.13 eV from it. No larger cell was searched, and no other phase unless this film or a like one fell into it. Every atom was free, with no symmetry. The other functionals' values are single points on that structure and on its crystal's. By our own marks, a film keeps its phase if at most a twentieth of its middle layers' bonds break, as few are new, and as vectors they lie within 0.35 Å of the crystal's on average. A bond that moves by over 1.2 Å counts as broken.", "known_errors": ["r²SCAN+rVV10's bare surface energies, as means over Wulff shapes, against 17 measured on oxides, nearly all by calorimetry on powders: 28% off on average (our mark is 25%), and 7 are too large in size; the changes between them are 79% off (mark 50%), and 37 of 49 go the right way. This missed our marks. The measurements disagree too: monoclinic ZrO2 has 3.45 J/m² by its heat of solution (Radha et al., 2009), and 1.93 by that of adsorbing water (Drazin and Castro, 2015).", "r²SCAN+rVV10's shifts of the outer atoms, against 18 from diffraction on TiO2, Al2O3, MgO and ZnO: 64% off on average (our mark is 40%), and 12 are too large in size; 16 of 18 have the right sign. This missed our marks.", "The crystals' ionisation energies in HSE06, one-shot or self-consistent, against 9 from photoemission on oxides and GaN: 7% off on average (our mark is 10%), and 3 are too large in size; the changes between them are 71% off (mark 50%), and 24 of 27 go the right way. This missed our marks.", "A search with twice the effort, from another seed, found a lower form, by over 0.02 J/m², in 0 of 40 bare films that keep their phase. The largest gain was 0.00 J/m², or 0% of their mean surface energy.", "The records give the forms so found, but a film with no such start may have missed as much.", "In PBEsol, Quantum ESPRESSO's energies for each area differ from VASP's by 1.1% on average, in 82 of our bare films.", "On average over the 20 of our bare CeO2 films that had both, one-shot HSE06 differs from self-consistent HSE06 by 1.1% in the energy for each area, -0.05 eV (-0.7%) in the ionisation energy and +1.02 eV (+32.1%) in the gap."], "thickness_at_the_crystal's_density_nm": 1.65, "r²SCAN+rVV10_phase": "Of the 48 bonds that its middle has as cut, it has broken 0, and it has made 0 new. As vectors they lie 0.08 Å from the crystal's. The coordination there is 7.9. So it keeps its phase.", "energies": {"about": "The film's energy over that of its crystal under the same strain, for the area of its two faces, so it's their mean.", "surface_energy_J_per_m2": {"r²SCAN+rVV10": 1.923, "r²SCAN": 1.668, "PBEsol": 1.641, "LDA": 1.929, "one-shot HSE06": 1.513, "HSE06": 1.535, "spread_as_percent_of_the_main_value": 22}, "the_compound's_usual_phase": "cubic (fluorite, Fm-3m)", "the_film's_energy_over_that_phase's_crystal_meV_per_cation": {"r²SCAN+rVV10": 607.6, "r²SCAN": 542.6, "PBEsol": 504.0, "LDA": 561.6, "one-shot HSE06": 463.6, "HSE06": 472.3}, "its_own_crystal's_part_of_that_meV_per_cation": {"r²SCAN+rVV10": 41.9, "r²SCAN": 51.9, "PBEsol": 21.1, "LDA": -5.9, "one-shot HSE06": 18.4, "HSE06": 20.7}}, "r²SCAN+rVV10_stress": {"about": "The film's stress beyond its crystal's, as the mean of its two faces. It's positive where a face would shrink, and x is along the cell's first axis.", "surface_stress_N_per_m": {"xx": 2.28, "yy": 2.28, "xy": 3.82}, "the_crystal's_own_GPa": {"xx": -8.69, "yy": -8.69, "xy": 0.0}}, "levels_eV": {"the_top's_vacuum_over_the_bottom's": {"r²SCAN+rVV10": 0.0, "r²SCAN": 0.0, "PBEsol": 0.0, "LDA": 0.0, "HSE06": 0.0}, "about_the_edges": "Against the vacuum beside each face. The film's own edges are its last filled and first empty levels, wherever in the film they lie. The crystal's edges are those of the bulk, placed by the mean potential at the middle layers' cations, so they leave out surface states and confinement.", "the_film's_own_edges": {"r²SCAN+rVV10": {"top": {"ionisation_energy": 7.37, "electron_affinity": 5.37}, "bottom": {"ionisation_energy": 7.37, "electron_affinity": 5.37}, "gap": 2.0}, "one-shot HSE06": {"top": {"ionisation_energy": 7.93, "electron_affinity": 3.66}, "bottom": {"ionisation_energy": 7.93, "electron_affinity": 3.66}, "gap": 4.28}, "HSE06": {"top": {"ionisation_energy": 8.04, "electron_affinity": 4.74}, "bottom": {"ionisation_energy": 8.04, "electron_affinity": 4.74}, "gap": 3.3}}, "the_crystal's_edges": {"r²SCAN+rVV10": {"top": {"ionisation_energy": 7.66, "electron_affinity": 5.41}, "bottom": {"ionisation_energy": 7.66, "electron_affinity": 5.41}, "gap": 2.26}, "one-shot HSE06": {"top": {"ionisation_energy": 8.21, "electron_affinity": 3.7}, "bottom": {"ionisation_energy": 8.21, "electron_affinity": 3.7}, "gap": 4.51}, "HSE06": {"top": {"ionisation_energy": 8.38, "electron_affinity": 4.79}, "bottom": {"ionisation_energy": 8.38, "electron_affinity": 4.79}, "gap": 3.59}}}, "r²SCAN+rVV10_structure": {"about": "Coordinations are Hoppe's effective ones, with their weighted bond lengths. An anion's charge is Bader's, with its hydrogens'. A face's anions are those down to 1.2 Å under its outer layer of cations.", "space_group_within_0.05_A": "Pmmn", "its_cut_leaves_two_like_faces": true, "the_crystal": {"coordination": 8.0, "bond_A": 2.329, "bader_charge_e": 2.38, "anions": ["8 O on 4 cations at 2.33 Å, -1.19 e"]}, "layers_of_cations_from_the_top": {"coordination": [5.4, 7.6, 7.9, 7.9, 7.6, 5.4], "bond_A": [2.232, 2.319, 2.326, 2.326, 2.319, 2.232], "bader_charge_e": [2.32, 2.38, 2.38, 2.38, 2.38, 2.32]}, "spacings_between_them_A": [2.779, 2.754, 2.75, 2.754, 2.779], "their_changes_from_the_crystal's_percent": [1.1, 0.3, 0.1, 0.3, 1.2], "each_face's_anions_and_any_foreign_ones_inside": {"top": ["2 O on 2 cations at 2.15 Å, -1.12 e", "2 O on 4 cations at 2.34 Å, -1.22 e"], "bottom": ["2 O on 2 cations at 2.15 Å, -1.12 e", "2 O on 4 cations at 2.34 Å, -1.22 e"]}, "cell_A": [[5.318, 0.0, 0.0], [0.0, 5.318, 0.0], [0.0, 0.0, 29.9]], "fractional_positions": {"O": "0.7540 0.2534 0.7661; 0.2540 0.7534 0.7661; 0.2527 0.2533 0.6914; 0.7527 0.7533 0.6914; 0.2526 0.7534 0.6784; 0.7526 0.2534 0.6784; 0.7522 0.7529 0.5951; 0.2522 0.2529 0.5951; 0.7521 0.2528 0.5891; 0.2521 0.7528 0.5891; 0.2519 0.2525 0.5021; 0.7519 0.7525 0.5021; 0.2519 0.7525 0.4979; 0.7519 0.2525 0.4979; 0.7520 0.7524 0.4109; 0.2520 0.2524 0.4109; 0.7520 0.2525 0.4049; 0.2520 0.7525 0.4049; 0.7521 0.7525 0.3216; 0.2521 0.2525 0.3216; 0.7520 0.2526 0.3086; 0.2520 0.7526 0.3086; 0.2507 0.2542 0.2339; 0.7507 0.7542 0.2339", "Ce": "0.0030 0.5036 0.7311; 0.5030 0.0036 0.7311; 0.0024 0.0031 0.6381; 0.5024 0.5031 0.6381; 0.0021 0.5027 0.5460; 0.5021 0.0027 0.5460; 0.0020 0.0025 0.4540; 0.5020 0.5025 0.4540; 0.0020 0.5025 0.3619; 0.5020 0.0025 0.3619; 0.0018 0.0026 0.2689; 0.5018 0.5026 0.2689"}}, "run_times": ["a crystal's r²SCAN+rVV10 relaxation in VASP, with steps from PET-MAD, 2 runs (12 atoms): 196 to 352 s each on 16 vCPUs (AMD EPYC).", "a search of the faces with the learned potential PET-MAD, 2 runs (36 atoms): 125 to 147 s each on 16 vCPUs (AMD EPYC, Intel Xeon).", "a film's r²SCAN+rVV10 relaxation in VASP, with steps from PET-MAD, 4 runs (36 atoms): 447 to 2,239 s each on 16 vCPUs (AMD EPYC, Intel Xeon).", "relaxations with the learned potential PET-MAD (36 atoms): 36 s on 8 vCPUs (AMD EPYC).", "a film's single points in VASP, in r²SCAN+rVV10, r²SCAN, PBEsol and the LDA, with Bader's charges by critic2 (36 atoms): 911 s on 16 vCPUs (Intel Xeon).", "a film's one-shot HSE06 single point in VASP, after one in r²SCAN+rVV10 (36 atoms): 516 s on 16 vCPUs (AMD EPYC).", "a film's HSE06 single point in VASP, after one in r²SCAN+rVV10 (36 atoms): 2,299 s on 32 vCPUs (AMD EPYC).", "a crystal's single points in VASP, in r²SCAN+rVV10, r²SCAN, PBEsol and the LDA, with Bader's charges by critic2, 2 runs (12 atoms): 243 to 272 s each on 8 vCPUs (AMD EPYC).", "a crystal's one-shot HSE06 single point in VASP, after one in r²SCAN+rVV10, 3 runs (12 atoms): 152 to 158 s each on 8 vCPUs (AMD EPYC).", "a crystal's HSE06 single point in VASP, after one in r²SCAN+rVV10, 2 runs (12 atoms): 606 to 1,001 s each on 16 vCPUs (AMD EPYC, Intel Xeon).", "a crystal's single points in VASP, in r²SCAN+rVV10, r²SCAN, PBEsol and the LDA, with Bader's charges by critic2 (12 atoms): 230 s on 16 vCPUs (AMD EPYC).", "a crystal's HSE06 single point in VASP, after one in r²SCAN+rVV10 (12 atoms): 1,043 s on 32 vCPUs (AMD EPYC)."]}